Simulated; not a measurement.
{"formula": "LaCuSn2", "space_group": "Cmcm", "property": "Bader charges", "method": {"name": "r²SCAN, with Bader's analysis of the density", "program": "our DFT code", "known_error": "In our tests on over 100 crystals, our DFT code's and VASP's mean charges of an element differed by 0.01 e in the median, and by about 0.3 e at most, in perchlorates, where our DFT code's match a calculation with all the electrons."}, "notes": ["Sites are numbered by element in the order of the structure's list, and are given only where an element's atoms differ by 0.05 e or more.", "A Bader charge is not an oxidation state: in a salt it's usually smaller, and in an alloy it also counts how the atoms share the space.", "Our own script averages the atoms' charges, and gives any maximum of the density on a bond between two like atoms of a non-metal or metalloid to those atoms.", "Electrons between the atoms, as in an electride, count as an atom's unless the density has a maximum there.", "The values leave out spin–orbit coupling."], "values": {"mean_charges_e": {"La": 1.47, "Cu": -0.43, "Sn": -0.52}, "charges_of_unlike_sites_e": {"Sn1": -0.77, "Sn2": -0.27}, "mean_basin_volumes_Å3": {"La": 24.6, "Cu": 16.8, "Sn": 28.2}}, "structure": {"cell": {"a": 4.554, "b": 18.783, "c": 4.575}, "sites": [["La", "4c", 0, 0.1061, 0.25], ["Cu", "4c", 0, 0.3224, 0.25], ["Sn", "4c", 0, 0.4562, 0.25], ["Sn", "4c", 0, 0.7501, 0.25]], "relaxed_in": "r²SCAN", "starting_structure": "a calculated one from the Open Quantum Materials Database"}, "ground_state": {"method": "r²SCAN", "program": "our DFT code", "energy_above_hull_meV_per_atom": 2, "magnetic_order": "none"}, "run_times": {"this_property": ["Our DFT code, r²SCAN single point with Bader charges (8 atoms, 448 k-points): 37 s on 16 vCPUs (AMD EPYC)."]}}